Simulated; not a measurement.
{"formula": "Ba2Ta2S7", "space_group": "C2/m", "property": "Bader charges", "method": {"name": "r²SCAN+rVV10, with Bader's analysis of the density", "program": "our DFT code", "known_error": "In our tests on over 100 crystals, our DFT code's and VASP's mean charges of an element differed by 0.01 e in the median, and by about 0.3 e at most, in perchlorates, where our DFT code's match a calculation with all the electrons."}, "notes": ["Sites are numbered by element in the order of the structure's list, and are given only where an element's atoms differ by 0.05 e or more.", "A Bader charge is not an oxidation state: in a salt it's usually smaller, and in an alloy it also counts how the atoms share the space.", "Our own script averages the atoms' charges, and gives any maximum of the density on a bond between two like atoms of a non-metal or metalloid to those atoms.", "The values leave out spin–orbit coupling.", "The remaining notes are on the crystal's structure and ground state.", "The gap in r²SCAN+rVV10 is typically 20 to 30% too narrow, by our tests."], "structure": {"cell": {"a": 9.926, "b": 11.473, "c": 6.302, "beta": 100}, "sites": [["Ba", "4g", 0, 0.2756, 0], ["Ta", "4i", 0.2277, 0, 0.4418], ["S", "2c", 0, 0, 0.5], ["S", "4i", 0.3703, 0, 0.7576], ["S", "8j", 0.2348, 0.3398, 0.7443]], "relaxed_in": "r²SCAN+rVV10", "starting_structure": "a calculated one from the Alexandria database"}, "values": {"mean_charges_e": {"Ba": 1.57, "Ta": 2.11, "S": -1.05}, "charges_of_unlike_sites_e": {"S1": -1.12, "S2": -1.01, "S3": -1.05}, "mean_basin_volumes_Å3": {"Ba": 29.4, "Ta": 14.9, "S": 36.7}}, "ground_state": {"method": "r²SCAN+rVV10", "program": "our DFT code", "energy_above_hull_meV_per_atom": 178, "magnetic_order": "none"}, "notes_on_the_results": {"notes": ["The basins leave out 2% of the cell, where the density is under 0.001 electrons per bohr³."]}, "run_times": {"this_property": ["Our DFT code, r²SCAN+rVV10 single point with Bader charges (11 atoms, 120 k-points): 11 s on 16 vCPUs (AMD EPYC)."]}}